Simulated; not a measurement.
{"formula": "BaSrTi2N4", "space_group": "P4mm", "property": "surface energy and band edges", "of": {"face": "(0 0 1)", "terminations": ["Sr, with N at 0.11 Å beneath it as cut", "Ba, with N at 0.21 Å beneath it as cut"]}, "method": {"name": "r²SCAN on a slab", "program": "dft"}, "notes": ["The cut breaks 6.5 Ba–N (2.73 Å) and 6.5 Sr–N (2.84 Å) bonds per nm², for the two new faces together.", "The slab's two sides differ, so its energy and stress are their means, and any pair of numbers is in the order of the terminations.", "The slab is bare and stoichiometric. A learned potential (PET-OMat) chose its cut.", "The remaining notes are on the crystal's structure and ground state.", "The gap in r²SCAN is typically 20 to 30% too narrow, by our tests."], "caution": "Some of these results are doubtful; see the notes after them.", "structure": {"cell": {"a": 3.935, "c": 7.887}, "sites": [["Ba", "1a", 0, 0, 0], ["Sr", "1b", 0.5, 0.5, 0.3329], ["Ti", "1a", 0, 0, 0.5777], ["Ti", "1b", 0.5, 0.5, 0.743], ["N", "1a", 0, 0, 0.3464], ["N", "1b", 0.5, 0.5, 0.973], ["N", "2c", 0.5, 0, 0.6579]], "relaxed_in": "r²SCAN", "starting_structure": "a calculated one from the Open Quantum Materials Database", "slab": {"atoms": 24, "thickness_A": 23.7, "surface_cell": {"a": 3.93, "b": 3.93, "gamma": 90.0}}}, "values": {"mean_surface_energy_J_per_m2": null, "ionisation_energy_eV": null, "electron_affinity_eV": null}, "ground_state": {"method": "r²SCAN", "program": "dft", "energy_above_hull_meV_per_atom": 14, "magnetic_order": "none"}, "notes_on_the_results": {"notes": ["As cut, the slab has an electric field inside, from a polar cut or from charge that passes between its sides, and it wasn't relaxed. Another termination of this face needn't have one. Such a field tilts a slab's levels, and makes its energy depend on its thickness. So its figures are unreliable, and none is given as a value."], "on_the_method": {"known_error": "None applies, since it gives no value."}}, "run_times": {"this_property": ["The learned potential PET-OMat, first guess at the structure, which DFT may not use (8 atoms): 9 s on 4 vCPUs (AMD EPYC).", "The learned potential PET-OMat, screening and relaxations of candidate slabs (at most 128 atoms, 13 faces): 3.4 min on 16 vCPUs (AMD EPYC).", "r²SCAN single point, 3 runs: from 10 s (8 atoms, 144 k-points) to 38 s (24 atoms, 36 k-points, cell with vacuum) on 4 vCPUs (Intel Xeon), summing to 80 s.", "r²SCAN single point (24 atoms, 196 k-points, cell with vacuum): 38 s on 16 vCPUs (Intel Xeon).", "r²SCAN single point with band energies, 2 runs (8 atoms, bands at 1 k-point): 8 s (64 k-points) and 9 s (128 k-points) on 4 vCPUs (Intel Xeon).", "HSE06 single point with band energies (8 atoms, 128 k-points, bands at 1 k-point): 19 s on 16 vCPUs (AMD EPYC).", "Together these used 77 vCPU-minutes."]}}